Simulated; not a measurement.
{"formula": "ScCu2Zn2", "space_group": "I4/mmm", "property": "orbital make-up of the electronic states", "method": {"name": "r²SCAN, with Löwdin's projections of the states", "program": "our DFT code", "known_error": "In our tests on 61 crystals, our DFT code and VASP agreed within 0.05 eV on a centre and 1 point on a share nine times in ten, but another choice of orbitals often changes a share by 10 to 60% of itself, and typically moves a centre by 0.1 eV, or by 0.3 for an early metal's d and 0.7 for a metal's p."}, "notes": ["Our DFT code projects the states on free atoms' orbitals, made orthogonal by Löwdin's method, and our own script averages over energy, so counts and shares are approximate.", "A shell's centre is the mean energy of the middle 80% of its filled states, over all its element's atoms, and its marks are the means around their 10% and 90% points. Its count includes its share of the bonds, so a formally empty shell has one too.", "In our tests against measurement (in arXiv:1505.05245 and arXiv:2007.11150), r²SCAN put the d states of Zn and Cd 1.6 to 3.2 eV too high.", "Energies are from the Fermi level, and states are counted down to −12 eV, or −17 for Sc 3d and Zn 3d. A shell may have gaps between its marks, so its centre is a mean and needn't be a level. Weight in a distant band can pull a mark far out, and the centre too.", "Densities of states are of both spins, and are converged to about 5%, except beside narrow peaks and in dips. Those at the Fermi level are averaged over about 0.1 eV, so beside a steep edge they take in its tail.", "The d shell of Sc is wide enough to take in part of the neighbours' states, so its weight in the filled states and at the Fermi level can be too high."], "caution": "Some of these results are doubtful; see the notes after them.", "values": {"filled_shells": {"Sc 3d": {"electrons_per_atom": 2.0, "centre_eV": -1.87, "lower_mark_eV": -4.7, "upper_mark_eV": -0.2}, "Cu 3d": {"electrons_per_atom": 9.8, "centre_eV": -3.36, "lower_mark_eV": -4.1, "upper_mark_eV": -2.6}, "Zn 3d": {"electrons_per_atom": 10.0, "centre_eV": -7.55, "lower_mark_eV": -8.1, "upper_mark_eV": -7.0}}, "states_at_the_fermi_level_per_eV_per_atom": 0.47, "mean_states_per_eV_per_atom_in_ranges_from_the_fermi_level": {"−1.5 to 0 eV": 0.44, "−0.3 to 0 eV": 0.48, "0 to 0.3 eV": 0.46, "0 to 1.5 eV": 0.53}, "shares_at_the_fermi_level_percent": {"Sc 3d": 43, "Cu 3d": 8, "Zn 3d": 1, "the rest": 49}, "states_at_the_fermi_level_per_eV_per_atom_of_its_element": {"Sc 3d": 1.0, "Cu 3d": 0.089, "Zn 3d": 0.008}}, "structure": {"cell": {"a": 3.664, "c": 11.374}, "sites": [["Sc", "2a", 0, 0, 0], ["Cu", "4e", 0, 0, 0.3973], ["Zn", "4d", 0, 0.5, 0.25]], "relaxed_in": "r²SCAN", "starting_structure": "a calculated one from the Alexandria database"}, "ground_state": {"method": "r²SCAN", "program": "our DFT code", "energy_above_hull_meV_per_atom": 101, "magnetic_order": "none"}, "notes_on_the_results": {"notes": ["Within 1.5 eV of the Fermi level the density of states, per eV and atom and averaged over about 0.1 eV, is highest (0.67) at +1.10 eV. Within 1.5 eV of the Fermi level it is lowest (0.30) at the lower end of that range.", "The rest of the states lies in shells that aren't named, such as most elements' outer s, or in no orbital, as between the atoms. At the Fermi level it is so large that the named shells are a poor description. Most metals' empty p shells aren't projected on, so their neighbours' counts and shares take in part of that weight."]}, "run_times": {"this_property": ["Our DFT code, r²SCAN single point with density of states (5 atoms, 10×10×10 k-mesh, 19×19×19 k-mesh for the density of states): 15 s on 16 vCPUs (Intel Xeon)."]}}